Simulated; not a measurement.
{"formula": "AlTaO4", "space_group": "P2_1/c", "property": "relaxed structure and formation energy", "method": {"name": "r²SCAN", "program": "dft", "known_error": "On oxides and halides in our tests, it missed measured formation enthalpies by 0.07 eV per atom and volumes by 1% on average. Its competing phases and elements may have used any of our builds. Put on one zero, their energies agreed within 0.13 meV per atom in nine of ten, but about one magnetic run in fifty ended in another state."}, "notes": ["A learned potential took the relaxation's first steps, and DFT finished it. No distortion of lower symmetry was looked for, except any that an order of spins or orbitals brings, so the crystal may be unstable against one.", "The values with spin–orbit coupling rest on a further run, with no atom moved. All the others leave it out.", "The hull is built from a list of measured and predicted phases of these elements, in the same method. Most of those were relaxed by a learned potential and then loosely by DFT, which in a few left the potential's cell as it was.", "In our tests the cohesive energies of 22 transition metals missed by 0.4 eV per atom on average, and a compound carries its elements' errors in proportion.", "A label such as O1 counts that element's sites, in the structure's order.", "The formation energy is relative to fcc Al, bcc Ta and O₂ molecules.", "The gap in r²SCAN is typically 20 to 30% too narrow, by our tests."], "values": {"formation_energy_eV_per_atom": -3.144, "energy_above_hull_meV_per_atom": 64, "cohesive_energy_eV_per_atom": 6.96, "band_gap_eV": 2.93, "gap_is_direct": true, "least_direct_gap_eV": 2.93, "density_g_per_cm3": 7.27, "volume_Å3_per_atom": 10.35, "magnetic_order": "none", "formation_energy_with_spin_orbit_eV_per_atom": -3.142, "band_gap_with_spin_orbit_eV": 2.88, "least_direct_gap_with_spin_orbit_eV": 2.88, "dimensions_of_bonding": 3, "is_polar": false, "nearest_neighbours_Å": {"Al–O": 1.89, "Ta–O": 1.96}, "neighbours": {"Al": "6 O (2 at 1.89, 2 at 1.95 and 2 at 1.96 Å) [AlO₆ octahedron, angles 83 to 97°]", "Ta": "6 O (2 at 1.96, 2 at 1.98 and 2 at 2.00 Å) [TaO₆ octahedron, angles 81 to 99°]", "O1": "2 Al at 1.95 and 1.96 Å and 1 Ta at 1.96 Å", "O2": "1 Al at 1.89 Å and 2 Ta at 1.98 and 2.00 Å"}, "shortest_distances_of_other_pairs_Å": {"Al–Ta": 2.95, "Al–Al": 3.58, "Ta–Ta": 3.58}, "lowest_mixture_of_other_formulas": [{"formula": "Ta2O5", "space_group": "C2/c", "share_of_atoms": 0.583, "formation_energy_eV_per_atom": -3.09, "structure_is_by_analogy": true}, {"formula": "Al2O3", "space_group": "R-3c", "share_of_atoms": 0.417, "formation_energy_eV_per_atom": -3.308, "structure_is_from": "the Materials Project"}], "energy_above_that_mixture_meV_per_atom": 37}, "measured": ["Measured on AlTaO4 (alumotantite, Pbcn): density 7.47 g/cm³.", "Measured on TaAlO4 (C2/m): volume 11.73 Å³/atom (diffraction)."], "structure": {"cell": {"a": 5.416, "b": 4.599, "c": 5.479, "beta": 114.49}, "sites": [["Al", "2a", 0, 0, 0], ["Ta", "2d", 0.5, 0, 0.5], ["O", "4e", 0.1497, 0.2009, 0.3477], ["O", "4e", 0.3404, 0.6884, 0.6437]], "relaxed_in": "r²SCAN", "before_relaxation": {"source": "a calculated one from the Alexandria database", "space_group": "P2_1/c", "cell": {"a": 5.473, "b": 4.646, "c": 5.532, "beta": 114.62}, "sites": [["Al", "2a", 0, 0, 0], ["Ta", "2d", 0.5, 0, 0.5], ["O", "4e", 0.1503, 0.2008, 0.3483], ["O", "4e", 0.3403, 0.6885, 0.6441]]}}, "notes_on_the_results": {"notes": ["Through its 6 O, Al shares edges with 2 Ta, and corners with 4 Al (Al–O–Al 132°) and 4 Ta. Through its 6 O, Ta shares edges with 2 Al, and corners with 4 Al and 4 Ta (Ta–O–Ta 128°).", "The crystal lies 64 meV per atom above another structure of this formula, a measured one (COD 9004254) in space group Pbcn. That structure has a formation energy of −3.209 eV per atom and 10.0 Å³ per atom, and is listed with 24 atoms in its primitive cell. On its own mesh of k-points, that structure's gap is 3.9 eV in r²SCAN.", "No moments survive from a start with parallel spins.", "The band gap is direct, at Γ."]}, "run_times": {"relaxation_and_ground_state": ["The learned potential PET-MAD, first guess at the structure, which DFT may not use (12 atoms): 14 s on 4 vCPUs (AMD EPYC).", "r²SCAN single point, 3 runs (12 atoms): from 6 s (60 k-points) to 14 s (320 k-points) on 4 vCPUs (AMD EPYC), summing to 29 s.", "r²SCAN relaxation (12 atoms, 72 k-points, 5 steps): 9 s on 4 vCPUs (AMD EPYC).", "r²SCAN single point with band energies (12 atoms, 72 k-points, bands at 165 k-points): 7 s on 16 vCPUs (AMD EPYC).", "r²SCAN single point with band energies (12 atoms, 72 k-points, bands at 5 k-points): 6 s on 4 vCPUs (AMD EPYC).", "r²SCAN+SOC single point with band energies (12 atoms, 60 k-points, bands at 11 k-points): 7 s on 16 vCPUs (AMD EPYC).", "Together these used 7.6 vCPU-minutes."]}}